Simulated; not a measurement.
{"formula": "Sn4P3", "space_group": "R-3m", "property": "electric field gradients and quadrupole couplings", "method": {"name": "r²SCAN", "program": "dft", "known_error": "In our tests on 74 crystals, 83 quadrupole couplings of various elements lay typically 10% from the measured ones, and within 25% four times in five, though small ones can be far off."}, "notes": ["The gradients are for atoms at rest. Vzz is the tensor's principal value of largest size. A site's number counts its element's sites in the structure's order.", "Spin–orbit coupling is left out, which can move the gradients at and beside Sn. In our tests it moved some heavy elements' by next to nothing, and Bi's in Bi₂Se₃ by over half.", "The remaining notes are on the crystal's structure and ground state.", "r²SCAN puts grey tin, the reference for Sn, about 0.1 eV per atom too far below white tin, the metal (against the real difference in Mehl et al., arXiv:2010.07168). So a metal's formation energy can be about 0.1 eV too high for each Sn atom, as our fit to measured intermetallics also finds, with a wide scatter. That changes its energy above the hull only where elemental Sn is a competing phase."], "caution": "Some of these results are doubtful; see the notes after them.", "structure": {"cell": {"a": 3.987, "c": 35.571}, "sites": [["Sn", "6c", 0, 0, 0.1334], ["Sn", "6c", 0, 0, 0.2898], ["P", "3a", 0, 0, 0], ["P", "6c", 0, 0, 0.4289]], "relaxed_in": "r²SCAN", "starting_structure": "a calculated one from the Materials Project"}, "values": {"sites": {"Sn1": {"Vzz_1e21_V_per_m2": -5.65, "asymmetry": 0.0}, "Sn2": {"Vzz_1e21_V_per_m2": null}, "P1": {"Vzz_1e21_V_per_m2": 0.45, "asymmetry": 0.0, "Vzz_axis": "along c"}, "P2": {"Vzz_1e21_V_per_m2": 0.07, "asymmetry": 0.0, "Vzz_axis": "along c"}}}, "ground_state": {"method": "r²SCAN", "program": "dft", "energy_above_hull_meV_per_atom": 35, "magnetic_order": "none"}, "notes_on_the_results": {"notes": ["In 10²¹ V/m², Vzz comes out as −0.06 (asymmetry 0.00) at Sn2. That isn't given as a value, since it changes much with the k-points.", "At P1, a coarser mesh of k-points changes the gradient by 12%.", "By Löwdin's projections, P1's p orbital along the axis of Vzz holds 1.25 electrons, and the two across it 1.25 each on average; P2's p orbital along the axis of Vzz holds 1.25 electrons, and the two across it 1.23 each on average. These counts move charge from anions to cations, so they compare only between sites with like neighbours, and to about 0.03 electron. In our tests an imbalance of under 0.2 electron followed the gradient poorly.", "At Sn1, a coarser mesh of k-points may change the gradient by up to a quarter, or by 0.04 × 10²¹ V/m² where it is small."]}, "run_times": {"this_property": ["r²SCAN single point with electric field gradients (7 atoms, 2,646 k-points): 8 s on 16 vCPUs (AMD EPYC).", "r²SCAN single point with electric field gradients (7 atoms, 1,250 k-points): 18 s on 4 vCPUs (AMD EPYC).", "r²SCAN single point (7 atoms, 675 k-points): 13 s on 4 vCPUs (AMD EPYC).", "Together these used 4.2 vCPU-minutes."]}}